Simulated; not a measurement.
{"formula": "K2NaCoH6", "space_group": "Fm-3m", "property": "band gap", "method": {"name": "HSE06, without phonons or spin–orbit coupling, but for the values that name the coupling", "program": "dft", "known_error": "In our tests on eight compounds of Cr, Fe, Co or Ni without moments, HSE06's gap was always wider than the measured one, by 0.5 to 2.3 eV, about as much as it lay above plain r²SCAN's."}, "notes": ["If this gap lies between the filled and the empty d levels of Co, HSE06 may overstate it, since in pyrite it sets such levels over 1 eV farther apart than GW does (Zhang and Jiang, 2021, Front. Chem. 9, 747972)."], "values": {"band_gap_eV": 4.04, "gap_type": "direct", "valence_top_at": "X", "conduction_bottom_at": "X", "least_direct_gap_eV": 4.04, "band_gap_with_spin_orbit_eV": 3.99}, "structure": {"cell": {"a": 7.83}, "sites": [["K", "8c", 0.25, 0.25, 0.25], ["Na", "4a", 0, 0, 0], ["Co", "4b", 0.5, 0.5, 0.5], ["H", "24e", 0.2998, 0, 0]], "relaxed_in": "r²SCAN", "starting_structure": "a calculated one from the Open Quantum Materials Database"}, "ground_state": {"method": "r²SCAN", "program": "dft", "energy_above_hull_meV_per_atom": 3, "band_gap_eV": 2.04, "magnetic_order": "none"}, "notes_on_the_results": {"notes": ["The valence bands are as high at W, to within 0.01 eV.", "The gap with spin–orbit coupling is HSE06's, less the 0.05 eV that the coupling takes from the gap in r²SCAN on this structure."]}, "run_times": {"this_property": ["HSE06 single point (10 atoms, 4×4×4 k-mesh): 6 s on 16 vCPUs (Intel Xeon).", "r²SCAN+SOC single point with band energies (10 atoms, 4×4×4 k-mesh, with a search for the band edges over many further k-points): 5 s on 16 vCPUs (Intel Xeon).", "Together these used 2.9 vCPU-minutes.", "Of these, the runs added for a study of the band edges with spin–orbit coupling (methods run: r²SCAN+SOC) used 80 vCPU-seconds.", "A calculation may also rest on runs that weren't added for it."]}}